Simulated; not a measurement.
{"formula": "C14H28CdN2O12S2", "space_group": "P-1", "property": "orbital make-up of the electronic states", "method": {"name": "r²SCAN+rVV10, with Löwdin's projections of the states", "program": "our DFT code", "known_error": "In our tests on 61 crystals, our DFT code and VASP agreed within 0.05 eV on a centre and 1 point on a share nine times in ten, but another choice of orbitals often changes a share by 10 to 60% of itself, and typically moves a centre by 0.1 eV, or by 0.3 for an early metal's d and 0.7 for a metal's p."}, "notes": ["Our DFT code projects the states on free atoms' orbitals, made orthogonal by Löwdin's method, and our own script averages over energy, so counts and shares are approximate.", "A shell's centre is the mean energy of the middle 80% of its filled states, over all its element's atoms, and its marks are the means around their 10% and 90% points. Its count includes its share of the bonds, so a formally empty shell has one too.", "What a shell has below the lowest energy that is counted, as in the 2s bands of N, O and F, is left out, so its count can be short.", "In our tests against measurement (in arXiv:1505.05245 and arXiv:2007.11150), r²SCAN put the d states of Zn and Cd 1.6 to 3.2 eV too high.", "Energies are from the valence-band top, and states are counted down to −12 eV, or −17 for Cd 4d. A shell may have gaps between its marks, so its centre is a mean and needn't be a level. Weight in a distant band can pull a mark far out, and the centre too.", "The shares of the highest filled and the lowest empty state are means over any states that are degenerate with them. Those within 0.3 eV can differ, since a flatter band nearby can outweigh that state.", "The rest of the states lies in shells that aren't named, such as most elements' outer s, or in no orbital, as between the atoms. Most metals' empty p shells aren't projected on, so their neighbours' counts and shares take in part of that weight.", "The remaining notes are on the crystal's structure and ground state.", "In a crystal of molecules, the gap in r²SCAN+rVV10 was typically 35 to 45% narrower than by G₀W₀ in our tests."], "values": {"filled_shells": {"N 2p": {"electrons_per_atom": 4.0, "centre_eV": -7.33, "lower_mark_eV": -9.7, "upper_mark_eV": -3.8}, "H 1s": {"electrons_per_atom": 0.6, "centre_eV": -6.11, "lower_mark_eV": -9.7, "upper_mark_eV": -2.6}, "Cd 4d": {"electrons_per_atom": 10.0, "centre_eV": -6.44, "lower_mark_eV": -7.5, "upper_mark_eV": -4.3}, "C 2p": {"electrons_per_atom": 2.9, "centre_eV": -4.13, "lower_mark_eV": -8.8, "upper_mark_eV": -0.4}, "O 2p": {"electrons_per_atom": 5.0, "centre_eV": -3.63, "lower_mark_eV": -7.8, "upper_mark_eV": -1.0}, "S 3p": {"electrons_per_atom": 1.2, "centre_eV": -6.48, "lower_mark_eV": -8.0, "upper_mark_eV": -4.2}}, "shares_within_0.3_eV_of_the_valence_band_top_percent": {"C 2p": 96, "O 2p": 1, "N 2p": 1, "H 1s": 1, "the rest": 1}, "shares_within_0.3_eV_of_the_conduction_band_bottom_percent": {"C 2p": 83, "H 1s": 4, "N 2p": 1, "the rest": 11}, "shares_of_the_highest_filled_state_percent": {"C 2p": 96, "O 2p": 2, "N 2p": 1, "H 1s": 1, "the rest": 1}, "shares_of_the_lowest_empty_state_percent": {"C 2p": 69, "H 1s": 8, "O 2p": 1, "N 2p": 1, "the rest": 21}}, "structure": {"cell": {"a": 6.639, "b": 8.115, "c": 10.872, "alpha": 81.67, "beta": 78.04, "gamma": 74.85}, "sites": [["N", "2i", 0.3116, 0.5967, 0.8124], ["H", "2i", 0.006, 0.5768, 0.5816], ["H", "2i", 0.0773, 0.2149, 0.6038], ["H", "2i", 0.1626, 0.6784, 0.8283], ["H", "2i", 0.1613, 0.9756, 0.3007], ["H", "2i", 0.1865, 0.6493, 0.0999], ["H", "2i", 0.2508, 0.422, 0.7096], ["H", "2i", 0.3079, 0.1541, 0.8839], ["H", "2i", 0.3198, 0.5023, 0.8872], ["H", "2i", 0.3766, 0.7425, 0.0531], ["H", "2i", 0.3938, 0.9735, 0.8333], ["H", "2i", 0.4226, 0.667, 0.8098], ["H", "2i", 0.4283, 0.256, 0.4321], ["H", "2i", 0.5156, 0.4452, 0.6759], ["H", "2i", 0.4831, 0.9571, 0.388], ["Cd", "1a", 0, 0, 0], ["C", "2i", 0.0645, 0.776, 0.4342], ["C", "2i", 0.1116, 0.6587, 0.5371], ["C", "2i", 0.1982, 0.8835, 0.3802], ["C", "2i", 0.2953, 0.6452, 0.5849], ["C", "2i", 0.349, 0.5143, 0.6928], ["C", "2i", 0.379, 0.8733, 0.4297], ["C", "2i", 0.4284, 0.754, 0.5309], ["O", "2i", 0.0882, 0.1746, 0.1242], ["O", "2i", 0.1258, 0.4558, 0.1464], ["O", "2i", 0.2223, 0.7592, 0.0664], ["O", "2i", 0.2655, 0.067, 0.8477], ["O", "2i", 0.3529, 0.295, 0.9763], ["O", "2i", 0.4003, 0.2047, 0.193], ["S", "2i", 0.2409, 0.2839, 0.1114]], "relaxed_in": "r²SCAN+rVV10", "starting_structure": "a measured one from the Crystallography Open Database"}, "ground_state": {"method": "r²SCAN+rVV10", "program": "our DFT code", "energy_above_hull_meV_per_atom": 122, "magnetic_order": "none"}, "run_times": {"this_property": ["Our DFT code, r²SCAN+rVV10 single point with density of states (59 atoms, 48 k-points, 378-point k-mesh for the density of states): 3.5 min on 16 vCPUs (Intel Xeon)."]}}